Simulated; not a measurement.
{"formula": "AmZr7O16", "space_group": "P1", "property": "electric field gradients and quadrupole couplings", "method": {"name": "r²SCAN", "program": "dft", "known_error": "In our tests on 74 crystals, none a known magnet or with a U, 83 quadrupole couplings lay typically 10% from the measured ones, but small ones can be far off, and in four salts with nearly degenerate d orbitals Fe's Mössbauer splittings were mostly 1.6 to 3 times too large."}, "notes": ["The gradients are for atoms at rest. Vzz is the tensor's principal value of largest size. A coupling is the size of eQVzz/h, for the isotope's tabulated quadrupole moment Q (Stone, IAEA, INDC(NDS)-0833, 2021). A site's number counts its element's sites in the structure's order.", "Spin–orbit coupling is left out, which can move the gradients at and beside Am. In our tests it moved some heavy elements' by next to nothing, and Bi's in Bi₂Se₃ by over half.", "The gradients are those of the magnetic state, whose order, uneven filling of the orbitals or slight distortion can give a site a gradient or an asymmetry that the structure's symmetry forbids. Where it makes a site's atoms differ, the largest is given. An NQR line leaves out the hyperfine field of that order, which would split it.", "The remaining notes are on the crystal's structure and ground state.", "Nearly all the compounds of Am from which the hull is built are copies of like elements' compounds, so a missing competing phase is likelier than usual.", "A partly filled 5f shell has several states in r²SCAN, and a calculation can end in one that is up to 0.1 eV per atom above the lowest, with another gap and another ranking of the magnetic orders. In our tests against measurement, r²SCAN bound trivalent americium too weakly, by about 0.8 eV for each Am atom, and tetravalent by 0.4. So it can make americium divalent where it really isn't.", "r²SCAN puts the filled 5f levels of americium too high and the empty ones too low, so the real gap may be much wider than r²SCAN's, as it was by 1.5 to 2 eV in our tests of three dioxides.", "With spin–orbit coupling a gap in r²SCAN is usually too narrow, so it needn't be nearer the real one than the gap without.", "r²SCAN can choose the wrong magnetic order, or give one to a crystal that really has none."], "caution": "Some of these results are doubtful; see the notes after them.", "structure": {"cell": {"a": 6.897, "b": 7.385, "c": 7.376, "alpha": 89.75, "beta": 116.67, "gamma": 116.67}, "sites": [["Am", "1a", 0.0031, -0.0032, 0.0054], ["Zr", "1a", 0.4189, 0.8937, 0.9719], ["Zr", "1a", 0.4211, 0.4075, 0.479], ["Zr", "1a", 0.4934, 0.9639, 0.538], ["Zr", "1a", 0.4984, 0.465, 0.04], ["Zr", "1a", 0.9144, 0.9441, 0.4374], ["Zr", "1a", 0.9163, 0.4332, 0.9321], ["Zr", "1a", 0.995, 0.5054, 0.4968], ["O", "1a", 0.0678, 0.2612, 0.4766], ["O", "1a", 0.0832, 0.7491, 0.9805], ["O", "1a", 0.1767, 0.8386, 0.6172], ["O", "1a", 0.196, 0.3573, 0.1263], ["O", "1a", 0.2354, 0.5592, 0.8439], ["O", "1a", 0.2332, 0.0678, 0.36], ["O", "1a", 0.3458, 0.6475, 0.4947], ["O", "1a", 0.3461, 0.145, 0.9821], ["O", "1a", 0.5669, 0.9534, 0.2935], ["O", "1a", 0.5768, 0.458, 0.7965], ["O", "1a", 0.6707, 0.0881, 0.8686], ["O", "1a", 0.684, 0.5856, 0.3761], ["O", "1a", 0.7208, 0.8169, 0.1036], ["O", "1a", 0.7323, 0.3201, 0.5985], ["O", "1a", 0.8343, 0.9545, 0.6702], ["O", "1a", 0.8464, 0.4607, 0.1773]], "relaxed_in": "r²SCAN", "starting_structure": "a guess, made by putting other elements into another crystal's structure, with its cell estimated from like compounds, by learned potentials and a fit to DFT's volumes"}, "values": {"sites": {"Am": {"Vzz_1e21_V_per_m2": null}, "Zr1": {"Vzz_1e21_V_per_m2": 5.02, "asymmetry": 0.93, "isotope": "91Zr", "quadrupole_coupling_size_MHz": 21.4, "highest_NQR_line_MHz": 5.72}, "Zr2": {"Vzz_1e21_V_per_m2": 4.84, "asymmetry": 0.65, "isotope": "91Zr", "quadrupole_coupling_size_MHz": 20.6, "highest_NQR_line_MHz": 5.77}, "Zr3": {"Vzz_1e21_V_per_m2": 5.35, "asymmetry": 0.43, "isotope": "91Zr", "quadrupole_coupling_size_MHz": 22.8, "highest_NQR_line_MHz": 6.61}, "Zr4": {"Vzz_1e21_V_per_m2": 4.43, "asymmetry": 0.56, "isotope": "91Zr", "quadrupole_coupling_size_MHz": 18.9, "highest_NQR_line_MHz": 5.36}, "Zr5": {"Vzz_1e21_V_per_m2": 5.27, "asymmetry": 0.17, "isotope": "91Zr", "quadrupole_coupling_size_MHz": 22.4, "highest_NQR_line_MHz": 6.7}, "Zr6": {"Vzz_1e21_V_per_m2": -2.71, "asymmetry": 0.95, "isotope": "91Zr", "quadrupole_coupling_size_MHz": 11.5, "highest_NQR_line_MHz": 3.07}, "Zr7": {"Vzz_1e21_V_per_m2": 4.36, "asymmetry": 0.13, "isotope": "91Zr", "quadrupole_coupling_size_MHz": 18.6, "highest_NQR_line_MHz": 5.55}, "O1": {"Vzz_1e21_V_per_m2": 1.07, "asymmetry": 0.38, "Vzz_axis": "at 14° to its shortest bond (to Zr)", "isotope": "17O", "quadrupole_coupling_size_MHz": 0.663, "highest_NQR_line_MHz": 0.194}, "O2": {"Vzz_1e21_V_per_m2": -2.14, "asymmetry": 0.97, "Vzz_axis": "at 61° to its shortest bond (to Zr)", "isotope": "17O", "quadrupole_coupling_size_MHz": 1.33, "highest_NQR_line_MHz": 0.353}, "O3": {"Vzz_1e21_V_per_m2": 1.13, "asymmetry": 0.7, "Vzz_axis": "at 61° to its shortest bond (to Zr)", "isotope": "17O", "quadrupole_coupling_size_MHz": 0.699, "highest_NQR_line_MHz": 0.194}, "O4": {"Vzz_1e21_V_per_m2": -1.32, "asymmetry": 0.56, "Vzz_axis": "at 78° to its shortest bond (to Zr)", "isotope": "17O", "quadrupole_coupling_size_MHz": 0.814, "highest_NQR_line_MHz": 0.232}, "O5": {"Vzz_1e21_V_per_m2": 0.85, "asymmetry": 0.85, "Vzz_axis": "at 65° to its shortest bond (to Zr)", "isotope": "17O", "quadrupole_coupling_size_MHz": 0.525, "highest_NQR_line_MHz": 0.142}, "O6": {"Vzz_1e21_V_per_m2": 1.83, "asymmetry": 0.1, "Vzz_axis": "at 61° to its shortest bond (to Zr)", "isotope": "17O", "quadrupole_coupling_size_MHz": 1.13, "highest_NQR_line_MHz": 0.339}, "O7": {"Vzz_1e21_V_per_m2": 1.12, "asymmetry": 0.74, "Vzz_axis": "towards a neighbouring Zr", "isotope": "17O", "quadrupole_coupling_size_MHz": 0.694, "highest_NQR_line_MHz": 0.191}, "O8": {"Vzz_1e21_V_per_m2": -1.84, "asymmetry": 0.59, "Vzz_axis": "at 79° to its shortest bond (to Zr)", "isotope": "17O", "quadrupole_coupling_size_MHz": 1.14, "highest_NQR_line_MHz": 0.323}, "O9": {"Vzz_1e21_V_per_m2": 1.45, "asymmetry": 0.66, "Vzz_axis": "at 15° to its shortest bond (to Zr)", "isotope": "17O", "quadrupole_coupling_size_MHz": 0.899, "highest_NQR_line_MHz": 0.252}, "O10": {"Vzz_1e21_V_per_m2": 0.79, "asymmetry": 0.14, "Vzz_axis": "at 23° to its shortest bond (to Zr)", "isotope": "17O", "quadrupole_coupling_size_MHz": 0.487, "highest_NQR_line_MHz": 0.145}, "O11": {"Vzz_1e21_V_per_m2": -1.35, "asymmetry": 0.92, "Vzz_axis": "at 64° to its shortest bond (to Zr)", "isotope": "17O", "quadrupole_coupling_size_MHz": 0.839, "highest_NQR_line_MHz": 0.225}, "O12": {"Vzz_1e21_V_per_m2": 1.27, "asymmetry": 0.58, "Vzz_axis": "at 83° to its shortest bond (to Zr)", "isotope": "17O", "quadrupole_coupling_size_MHz": 0.786, "highest_NQR_line_MHz": 0.223}, "O13": {"Vzz_1e21_V_per_m2": 0.93, "asymmetry": 0.84, "Vzz_axis": "at 89° to its shortest bond (to Zr)", "isotope": "17O", "quadrupole_coupling_size_MHz": 0.573, "highest_NQR_line_MHz": 0.156}, "O14": {"Vzz_1e21_V_per_m2": 1.05, "asymmetry": 0.45, "Vzz_axis": "at 57° to its shortest bond (to Zr)", "isotope": "17O", "quadrupole_coupling_size_MHz": 0.652, "highest_NQR_line_MHz": 0.188}, "O15": {"Vzz_1e21_V_per_m2": 2.52, "asymmetry": 0.59, "Vzz_axis": "towards a neighbouring Am", "isotope": "17O", "quadrupole_coupling_size_MHz": 1.56, "highest_NQR_line_MHz": 0.442}, "O16": {"Vzz_1e21_V_per_m2": 0.91, "asymmetry": 0.34, "Vzz_axis": "at 12° to its shortest bond (to Zr)", "isotope": "17O", "quadrupole_coupling_size_MHz": 0.565, "highest_NQR_line_MHz": 0.166}}}, "ground_state": {"method": "r²SCAN", "program": "dft", "energy_above_hull_meV_per_atom": 32, "magnetic_order": "ferromagnetic", "kind_of_order_is_decided_in_this_method": false}, "notes_on_the_results": {"notes": ["In 10²¹ V/m², Vzz comes out as +14.2 (asymmetry 0.63) at Am. That isn't given as a value, since the f shell may be partly filled, and this calculation can't be relied on for which of its orbitals are filled.", "By Löwdin's projections, O15's p orbital along the axis of Vzz holds 1.57 electrons, and the two across it 1.67 each on average; O2's p orbital along the axis of Vzz holds 1.66 electrons, and the two across it 1.63 each on average; O8's p orbital along the axis of Vzz holds 1.69 electrons, and the two across it 1.61 each on average. These counts move charge from anions to cations, so they compare only between sites with like neighbours, and to about 0.03 electron. In our tests an imbalance of under 0.2 electron followed the gradient poorly.", "Where the asymmetry is near 1, Vzz's sign and axis say little.", "The remaining notes are on the crystal's structure and ground state.", "The ground state's moments on americium are the spins alone, without the orbital moments that spin–orbit coupling brings. The real moments on americium, and their order, may be quite different, or they may vanish.", "The magnetic order is undecided, since the lowest states are too close to rank with confidence."]}, "run_times": {"this_property": ["r²SCAN single point with electric field gradients (24 atoms, 144 k-points, spin-polarised): 8.2 min on 16 vCPUs (Intel Xeon).", "r²SCAN single point (24 atoms, 144 k-points, spin-polarised): 3.6 min on 16 vCPUs (Intel Xeon).", "Together these used 3.2 vCPU-hours."]}}